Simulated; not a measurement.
{"formula": "EuYTl2", "space_group": "P4/mmm", "property": "magnetic ground state among collinear orders", "method": {"name": "r²SCAN", "program": "dft", "known_error": "On compounds whose moments are Eu's in our tests, it told rightly whether a magnet has a net moment or is an antiferromagnet in 40 of 65, gave a net moment to 25 of the 51 antiferromagnets, and gave moments to all 6 that have no magnetic order. Its competing phases and elements may have used any of our builds. Put on one zero, their energies agreed within 0.13 meV per atom in nine of ten, but about one magnetic run in fifty ended in another state."}, "notes": ["The moments are spins alone, and a site's is that within a sphere whose radius is about 0.4 of its atom's shortest bond.", "The values with spin–orbit coupling rest on a further run, with no atom moved and the spins started along c. All the others leave it out.", "The polarisation is averaged over about 0.1 eV.", "Eu's filled 4f levels lie too high, and can add states of one spin at the Fermi level, so the polarisation may be far too large.", "r²SCAN puts Eu's filled 4f levels too high, which narrows the gap of a compound of divalent Eu or closes it, and its volume can be 5% too small.", "r²SCAN can choose the wrong magnetic order in a metal."], "caution": "Some of these results are doubtful; see the notes after them.", "structure": {"cell": {"a": 3.87, "c": 7.733}, "sites": [["Eu", "1a", 0, 0, 0], ["Y", "1b", 0, 0, 0.5], ["Tl", "2h", 0.5, 0.5, 0.2671]], "relaxed_in": "r²SCAN", "starting_structure": "a calculated one from the Alexandria database"}, "values": {"magnetic_order": "ferromagnetic", "kind_of_order_is_decided_in_this_method": false, "net_moment_μB_per_formula_unit": 7.07, "magnetisation_T": 0.71, "site_moments_μB": {"Eu": 6.95, "Y": -0.07}, "spin_polarisation_at_fermi_level_percent": 21, "with_spin_orbit": {"sizes_of_spin_moments_μB": {"Eu": 6.9}, "net_spin_moment_μB_per_formula_unit": 7.0}, "without_it_on_the_same_k_points": {"sizes_of_spin_moments_μB": {"Eu": 6.94}, "net_spin_moment_μB_per_formula_unit": 7.05}, "list_of_orders": [{"order": "spins opposed in none of the Eu–Eu pairs at 3.87 Å and all at 7.75 Å", "energy_meV_per_magnetic_atom": -0.8}, {"order": "parallel spins", "energy_meV_per_magnetic_atom": 0}, {"order": "spins opposed in none of the Eu–Eu pairs at 3.87 Å and half at 7.75 Å", "energy_meV_per_magnetic_atom": 0.1}, {"order": "spins opposed in half of the Eu–Eu pairs at 3.87 Å and all at 7.75 Å", "energy_meV_per_magnetic_atom": 1.6}, {"order": "spins opposed in all of the Eu–Eu pairs at 3.87 Å and none at 7.75 Å", "energy_meV_per_magnetic_atom": 21}]}, "ground_state": {"method": "r²SCAN", "program": "dft", "energy_above_hull_meV_per_atom": 5}, "notes_on_the_results": {"notes": ["By their coarse meshes of k-points, the list's energies can be several meV off.", "Learned potentials relaxed some other structures of this formula and put them higher, and DFT didn't calculate them, so one may still be lower.", "The magnetic order is undecided, since the lowest states are too close to rank with confidence. One of them has opposed spins and no net moment, and the values are for another.", "This is the lowest state found from eight collinear starts. The list's distances and energies, per Eu, are from rougher runs with fewer k-points, on the structure relaxed from parallel spins. With the full k-points, and relaxed only where that promised a gain, the best other state lies 0.8 meV per Eu higher. The list leaves out further states, from +3.4 up."]}}